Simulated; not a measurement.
{"formula": "NaNd2CuS4", "space_group": "Cmcm", "property": "band gap", "method": {"name": "HSE06, without phonons or spin–orbit coupling", "program": "our DFT code", "known_error": "In our tests on 80 compounds of Cu or Ag, HSE06 missed the measured gap by 0.35 eV on average, and was usually too narrow."}, "notes": ["Real 4f levels can lie within the gap, and absorb light below it.", "Coordinates of k are in the reciprocal axes of the conventional cell.", "The remaining notes are on the crystal's structure and ground state.", "Nd is calculated as trivalent, with its 4f electrons held in the core, so their moment and levels are left out. Its PAW file is pslibrary's, regenerated with an added f projector that was set by agreement with VASP."], "values": {"band_gap_eV": 1.78, "gap_type": "indirect", "valence_top_at": "Γ", "conduction_bottom_at": "zone-boundary point k = (0, 1, 0)", "least_direct_gap_eV": 1.89, "least_direct_gap_at": "zone-boundary point k = (0, 1, 0)"}, "structure": {"cell": {"a": 4.023, "b": 13.433, "c": 13.978}, "sites": [["Na", "4c", 0, 0.1095, 0.25], ["Nd", "8f", 0, 0.365, 0.0651], ["Cu", "4c", 0, 0.841, 0.25], ["S", "4a", 0, 0, 0], ["S", "4c", 0, 0.4407, 0.25], ["S", "8f", 0, 0.2688, 0.6201]], "relaxed_in": "r²SCAN", "starting_structure": "a calculated one from the Alexandria database"}, "ground_state": {"method": "r²SCAN", "program": "our DFT code", "energy_above_hull_meV_per_atom": 31, "band_gap_eV": 1.06, "magnetic_order_without_4f_moments": "none"}, "run_times": {"this_property": ["Our DFT code, HSE06 single point with band energies (16 atoms, 40 k-points, bands at 2 k-points): 2.3 min on 16 vCPUs (AMD EPYC)."]}}